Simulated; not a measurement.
{"formula": "BaPd3Cu2", "space_group": "P6/mmm", "property": "relaxed structure and formation energy", "method": {"name": "r²SCAN", "program": "dft", "known_error": "On alloys and other crystals with few anions or none in our tests, it missed measured formation enthalpies by 0.05 eV per atom and volumes by 1.5% on average. Its competing phases and elements may have used one too. Put on one zero, their energies agreed within 0.13 meV per atom in nine of ten, but about one magnetic run in fifty ended in another state."}, "notes": ["A learned potential took the relaxation's first steps, and DFT finished it. No distortion of lower symmetry was looked for, except any that an order of spins or orbitals brings, so the crystal may be unstable against one.", "The hull is built from a list of measured and predicted phases of these elements, in the same method. Most of those were relaxed by a learned potential and then loosely by DFT, which in a few left the potential's cell as it was.", "In our tests the cohesive energies of 22 transition metals missed by 0.4 eV per atom on average, and a compound carries its elements' errors in proportion.", "The states at the Fermi level are averaged over about 0.1 eV.", "The formation energy is relative to bcc Ba, fcc Pd (ferromagnetic in r²SCAN, unlike the real metal; the moments lower that metal by about 10 meV per Pd atom) and fcc Cu.", "Our list of phases has no other structure of this formula, so none was compared."], "structure": {"cell": {"a": 5.571, "c": 4.048}, "sites": [["Ba", "1a", 0, 0, 0], ["Pd", "3g", 0.5, 0, 0.5], ["Cu", "2c", "1/3", "2/3", 0]], "relaxed_in": "r²SCAN", "before_relaxation": {"source": "a calculated one from the Alexandria database", "space_group": "P6/mmm", "cell": {"a": 5.63, "c": 4.117}, "sites": [["Ba", "1a", 0, 0, 0], ["Pd", "3g", 0.5, 0, 0.5], ["Cu", "2c", "1/3", "2/3", 0]]}}, "values": {"formation_energy_eV_per_atom": -0.383, "energy_above_hull_meV_per_atom": 0, "cohesive_energy_eV_per_atom": 4.07, "band_gap_eV": 0.0, "states_at_fermi_level_per_eV_per_atom": 0.31, "unenhanced_sommerfeld_coefficient_mJ_per_K2_per_mol_of_atoms": 0.73, "density_g_per_cm3": 8.91, "volume_Å3_per_atom": 18.13, "magnetic_order": "none", "dimensions_of_bonding": 3, "is_polar": false, "nearest_neighbours_Å": {"Pd–Cu": 2.59, "Ba–Cu": 3.22}, "neighbours": {"Ba": "6 Cu at 3.22 Å, 12 Pd at 3.44 Å and 2 Ba at 4.05 Å", "Pd": "4 Cu at 2.59 Å, 4 Pd at 2.79 Å and 4 Ba at 3.44 Å [icosahedron]", "Cu": "6 Pd at 2.59 Å, 3 Ba at 3.22 Å and 3 Cu at 3.22 Å"}, "lowest_mixture_of_other_formulas": [{"formula": "Ba3Pd7Cu2", "space_group": "R-3m", "share_of_atoms": 0.667, "formation_energy_eV_per_atom": -0.516, "structure_is_from": "Alexandria"}, {"formula": "PdCu3", "space_group": "P4/mmm", "share_of_atoms": 0.178, "formation_energy_eV_per_atom": -0.102, "structure_is_from": "the Materials Project"}, {"formula": "Pd3Cu4", "space_group": "R-3", "share_of_atoms": 0.156, "formation_energy_eV_per_atom": -0.121, "structure_is_from": "Alexandria"}], "energy_above_that_mixture_meV_per_atom": -2}, "notes_on_the_results": {"notes": ["The relaxed crystal is itself among the listed phases, one from Alexandria.", "No lower state came from starting with parallel spins."]}, "run_times": {"relaxation_and_ground_state": ["The learned potential PET-MAD, first guess at the structure, which DFT may not use (6 atoms): 12 s on 4 vCPUs (AMD EPYC).", "r²SCAN single point, 5 runs (6 atoms): from 6 s (441 k-points, light settings) to 15 s (441 k-points, spin-polarised, light settings) on 4 vCPUs, summing to 50 s.", "r²SCAN relaxation, 2 runs (6 atoms, 4 steps): 10 s (441 k-points) and 28 s (972 k-points) on 4 vCPUs (Intel Xeon).", "r²SCAN single point with band energies (6 atoms, 490 k-points, bands at 171 k-points): 13 s on 4 vCPUs (Intel Xeon 6975P-C).", "Together these used 7.5 vCPU-minutes."]}}